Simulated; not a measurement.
{"formula": "MgZrP2", "space_group": "R-3m", "property": "optical response and colour of a metal", "method": {"name": "r²SCAN", "program": "dft", "known_error": "In our tests on 21 metals, its reflectance near 633 nm missed the measured one by 4 percentage points in the median, but by 19 to 28 in copper, TiN and AuAl₂, and in an earlier test by 38 in VN."}, "notes": ["The spectrum is that of independent particles, without local fields or spin–orbit coupling. The free electrons' damping isn't calculated, but taken as 0.1 eV. The transitions between bands are smeared by 0.1 eV, and their lifetimes, which would smooth peaks and dips, are left out.", "A reflectance is a flat surface's at normal incidence, and the colour is that of its mirror reflection in daylight. They and ε are means over polarisations. The film is free-standing and has that mean ε, and the sunlight is AM1.5G. The sphere is far smaller than the wavelength, and a value for a range is a mean over photon energy. The dip is the lowest clear local minimum from 390 to 750 nm, and its place is only rough.", "The lowest plasmon is taken as the first energy at which ε₁ rises through zero with an ε₂ under 2, or under 5 if that zero is sharp. The strongest peak of energy loss can lie far higher."], "values": {"unscreened_plasma_energy_of_free_electrons_eV": 2.5, "least_unscreened_plasma_energy_over_polarisations_eV": 2.32, "polarisation_of_plasmon_and_onset": "across c", "lowest_plasmon_eV": 0.58, "interband_onset_eV": null, "width_of_clear_window_above_plasmon_eV": 0.35, "reflectance_percent": {"450 nm": 28, "550 nm": 40, "633 nm": 53, "650 nm": 54}, "permittivity_at_633_nm": {"ε1": -3.7, "ε2": 17}, "dip_in_reflectance": {"wavelength_nm": 440, "reflectance_percent": 28}, "interband_ε2": {"0.5 eV": 0.83, "0.75 eV": 0.32, "1 eV": 1.8, "1.25 eV": 11, "1.5 eV": 29, "2 eV": 14, "3 eV": 5.9, "5 eV": 14}, "plasmonic_quality_−ε1/ε2_at_633_nm": 0.22, "colour_CIELAB": {"L*": 70, "a*": 8, "b*": 17, "C*": 19}, "sunlight_absorbed_by_an_opaque_piece_percent": 57, "daylight_through_a_10_nm_film_percent": 44, "width_of_hyperbolic_range_eV": 0.0, "absorption_of_a_small_sphere_in_water_um2_per_um3": {"400 to 700 nm": 15, "700 to 1350 nm": 2.6}, "mean_interband_ε2_from_800_to_2500_nm": 7.9}, "structure": {"cell": {"a": 3.768, "c": 18.606}, "sites": [["Mg", "3a", 0, 0, 0], ["Zr", "3b", 0, 0, 0.5], ["P", "6c", 0, 0, 0.2485]], "relaxed_in": "r²SCAN", "starting_structure": "a calculated one from the Alexandria database"}, "ground_state": {"method": "r²SCAN", "program": "dft", "energy_above_hull_meV_per_atom": 55, "magnetic_order": "none"}, "notes_on_the_results": {"notes": ["The free electrons' plasma energy is 2.50 eV (2.6 across c and 2.3 along c). The plasmon is given for light polarised across c, where the crystal conducts best. With the transitions between bands, the lowest plasmon lies at 0.58 eV, where that polarisation's ε₁ rises through zero and ε₂, with the free electrons' part, is 3.7. With such a loss a zero counts only if its width is under a fifth of its energy, and this one's width is 0.09 eV, which depends on the assumed damping. By axis, the lowest plasmons are: 0.58 eV across c and 0.59 eV along c.", "Up to 8 eV, the mean ε₂ of the transitions between bands has local peaks of 30 at 1.6 eV and 15 at 4.0 eV. For light polarised across c, the ε₂ of the transitions between bands is already over 1 at 0.3 eV, the lowest energy that is looked at, so no onset is given. But it falls under 1 higher up. Counting only energies below 5 eV, it stays there longest from 0.49 eV, and that stretch ends at 0.93 eV. It stays under 1 from the plasmon up to 0.93 eV, which is a clear window of 0.35 eV.", "At 633 nm, by axis, ε is −7.8 + 20i across c and 4.7 + 9.4i along c. Depending on the polarisation, it reflects 62% across c and 35% along c, a contrast of 27 points.", "Between 0.5 and 5 eV, a small sphere of it in water absorbs with its most prominent peak at 0.55 eV, where its cross-section for each volume is 13 μm² per μm³ and ε is −2.5 + 3.9i. By 5 eV that cross-section has risen further, to 39. The sphere's plasmon needs ε₁ near −3.5 and a small ε₂.", "From 1.80 eV to 2.36 eV, ε₁ is negative for one polarisation and positive for another, and that is the widest of several such stretches. But to count as hyperbolic it has to be larger in size than ε₂ in both, and no such range is 0.05 eV wide. Within that stretch it comes nearest at 2.04 eV, where ε is −6.6 + 15i across c and 5.1 + 8.1i along c."]}, "run_times": {"this_property": ["r²SCAN single point with independent-particle optics (4 atoms, 864 k-points, 45 bands, k·p interpolation between the k-points): 35 s on 4 vCPUs (Intel Xeon)."]}}